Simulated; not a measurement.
{"title": "HF splitting its H–F bond, from starts over Zn and O, on bare wurtzite ZnO(10-10)", "sort": "an etchant's dissociation", "process": "chemical etching, by neutral molecules or atoms in a vacuum, with no ions, light or solvent", "equation": "the surface + HF(g) → F (on 1 Zn) + H (on 1 O)", "notation": "A star marks an atom that is bound to the rest of the solid, a dot a dangling bond, and (g) one molecule or atom in the gas.", "surface": "bare wurtzite ZnO(10-10).", "molecules": ["HF, hydrogen fluoride"], "series": [{"series": "A molecule parts over two of the surface's atoms (the proton's relay: none; the surface: bare wurtzite ZnO(10-10); the atoms to which its halves are drawn: Zn and O)", "what_changes": "the etchant", "here": "HF"}, {"series": "A molecule parts over two of the surface's atoms (the etchant: HF; the proton's relay: none; the atoms to which its halves are drawn: a cation and O)", "what_changes": "the surface and its site", "here": "bare wurtzite ZnO(10-10); Zn and O"}, {"series": "A molecule parts over two of the surface's atoms (the etchant: HF; the proton's relay: none; the surface: bare wurtzite ZnO(10-10); the atoms to which its halves are drawn: Zn and O; the earlier steps' gas: HF)", "what_changes": "the number of earlier steps on that atom", "here": "0"}], "method": {"slab": "The slab was cut from the bulk crystal, with 4 bilayers, of which the lowest 2 are held. Its back is bare and relaxed. For this record DFT relaxed all but the 64 held atoms of the slab's 128 (Zn₆₄O₆₄), in a periodic cell of 12.90 by 10.39 Å at 90° (1.34 nm²) that is 25 Å high. The cell's sides and the held atoms' places were set beforehand, with our DFT code, another plane-wave PAW code.", "dft": "Plane-wave PAW DFT in VASP 6.6.1, with a cutoff of 500 eV, the Γ point alone, Gaussian smearing of 0.01 eV and a dipole correction. Each gas is one molecule in a box, at the same cutoff. The PAW datasets are VASP's F_GW_new, H_GW, O_GW_new and Zn_GW, whose projectors are applied in real space on slabs. Structures were converged on r²SCAN+rVV10's own forces, to 0.03 eV/Å unless a doubt says otherwise, by our optimiser, in which a learned potential only chooses the next point. Each energy is then a single point from a fresh start, with its total moment held at a whole number. Where a closed shell on a slab had orbitals that polarise easily, or a narrow gap, a start with opposed moments was tried too, and a triplet if that won, if the gap was narrow or, in r²SCAN+rVV10, if one atom had filled and empty levels close together. A molecule with a small gap was tried at other total moments. Other methods began from r²SCAN+rVV10's moments, and on a slab kept an open shell's total. The lowest state is given, and that search can miss a lower one. The values in HSE06-D3(BJ), rev-vdW-DF2 and RPBE are such single points on r²SCAN+rVV10's structures, and not those methods' own minima or saddles. RPBE has no dispersion term, so can put a state that dispersion binds, as it does a large adsorbed molecule, far too high. Short launches in RPBE start each run, seed its spins, and print the charges of r²SCAN+rVV10's orbitals, which they then hold still. Their energies and forces, of which VASP can warn, aren't used. HSE06's exact exchange is on VASP's coarser grid (PRECFOCK = Fast), which by an estimate puts about 1% of such cases off by 0.02 to 0.05 eV, or over 10% of a small value.", "search": "Paths were searched with the potential PET-MAD (PET-MAD-S 1.6, learned from r²SCAN without spin), with D3(BJ) added. From 4 choices of reacting atoms it relaxed 80 poses with the bonds half made, tried to climb from 4 of them to saddles, and drove the bonds from 10 other starts, and found 10 paths, repeats included. The choices were of these sorts: over two bonded atoms; over two atoms that aren't bonded. One of the lowest paths was then tried in DFT. A lower path, or another reaction altogether, may exist. Any barrier between the gas and the path's start wasn't searched for in DFT. Beside those counts, a second search from 24 new starts, with another learned potential, offered DFT no further path.", "zero_point_terms": "They are harmonic, from the vibrations of 10 atoms at and around the reacting bonds, with all the others held. DFT's are from central differences of 0.03 Å, which soften the turning of an X–H, so that a free H₂'s or HF's reads up to about 200i cm⁻¹. "}, "known_errors": ["This sort of step hasn't been checked against measurements. Where 17 saddles from the same search were set against experiments, mostly for small molecules on silicon and metals, r²SCAN+rVV10's energy from the gas was off by 0.38 eV on average (70% of their mean size), and too low in 16. These checks, and any counts of repeated searches, are from calculations in our DFT code, another code. The quickest 26 of 28 steps that were searched afresh in both codes had the same sort of outcome, though in one a search found only a part of the path. Their r²SCAN+rVV10 barriers and other energies differed by a mean 0.018 eV (under 2%), and by at most 0.05 eV but for two reaction energies (0.13 and 0.28 eV), whose searches probably found different products. The other 2 weren't compared.", "In a random 44 steps with a whole barrier, a harder search from another seed moved that by a mean 0.04 eV (3%), and lowered no highest saddle by over 0.05 eV, but in two it found only a barrier 0.3 or 0.5 eV (5 or 48%) higher. Of eight with a partial or stray path, it lowered one by 1.05 eV (75% of those barriers' mean). Of 11 with no barrier, it gave a saddle in one. ", "Energies are electronic ones, extrapolated to no smearing, with no zero-point, thermal or entropy terms and no spin–orbit coupling. They hold for this slab and coverage, and the slab's size wasn't varied for this case."], "reacting_bonds": {"mechanism_searched": "The molecule's F is drawn towards Zn, but may end elsewhere. Its H is drawn towards O, but may end elsewhere.", "site_and_mechanism": "over two atoms that aren't bonded", "bonds_to_break": ["F129–H130"], "pairs_that_the_search_drew_together": ["Zn113–F129", "O122–H130"]}, "outcome": "No barrier was found along this path. DFT followed it downhill to the reacted state. It starts 0.35 eV below the reactants apart, with the gas's nearest atom 2.3 Å from one of the surface's.", "values": [{"quantity": "barrier from the path's start to its end", "definition": "No saddle was found, in r²SCAN+rVV10. The other methods didn't test that.", "eV": {"r²SCAN+rVV10": 0.0}}, {"quantity": "reaction energy", "definition": "The energy of the path's end less that of the reactants apart. It's negative where the step releases energy. The product is the minimum in which this path ends, and may not be the lowest.", "eV": {"r²SCAN+rVV10": -1.55, "HSE06-D3(BJ)": -1.47, "rev-vdW-DF2": -1.38, "RPBE": -1.1}, "agreement": "The slab's 3 methods with dispersion agree on the sign, and span 0.17 eV, or 11% of r²SCAN+rVV10's value. RPBE, without dispersion, has the same sign as r²SCAN+rVV10.", "zero_point_term_to_add_eV": {"r²SCAN+rVV10": 0.08}}], "notes": ["A separate search over sites and conformers found no product of this equation alone that lies more than 0.05 eV below this path's."], "states": {"about": "All of these are r²SCAN+rVV10's, unless a key names another method. An atom's number is its place in the cell, and a bonded neighbour is any atom within about 1.3 times the sum of the covalent radii, which at a saddle can be a mere contact. Energies count from the surface before the step, with any arriving gas far away. Stiff vibrations are the harmonic ones above 1300 cm⁻¹, of the atoms around the reacting bonds alone. A slab's gap and edges are those of the whole thin slab at its k-points, surface states and underside included, so they aren't the material's own. Where a molecule has no bound empty level, its LUMO is a state of its box. The dipole is the whole cell's, and is positive where its positive end is on top. Bader's charges are from VASP's smooth valence density, in basins that critic2 found, and in tests lay up to 0.23 e from those of our DFT code (about 6% of Si's, and 10% of H's). ", "in_order": [{"state": "the surface before the step", "is": "a minimum", "bonded_neighbours_Å": {"Zn113": "O121 1.84, O107 1.91, O105 1.91", "O122": "Zn114 1.84, Zn100 1.91, Zn98 1.91"}, "bader_charges_e": {"Zn113": 1.22, "O122": -1.22}, "gap_eV": {"r²SCAN+rVV10": 1.23, "HSE06-D3(BJ)": 2.51}, "band_edges_from_the_vacuum_eV": {"r²SCAN+rVV10": {"highest_filled": -5.91, "lowest_empty": -4.68}, "HSE06-D3(BJ)": {"highest_filled": -6.72, "lowest_empty": -4.21}}, "dipole_e_Å": -0.02}, {"state": "the arriving gas", "is": "a molecule of HF", "lengths_Å": {"F129–H130": 0.92}, "stiff_vibrations_per_cm": [4055], "bonded_neighbours_Å": {"F129": "H130 0.92", "H130": "F129 0.92"}, "bader_charges_e": {"F129": -0.77, "H130": 0.77}, "homo_lumo_gap_eV": {"r²SCAN+rVV10": 9.72, "HSE06-D3(BJ)": 10.73}}, {"state": "the path's start", "is": "no minimum, but the point from which DFT's free relaxation began, as the potential's search placed it", "energy_eV": -0.35, "lengths_Å": {"F129–H130": 0.93, "Zn113–F129": 3.62, "O122–H130": 2.33}}, {"state": "the path's end", "is": "a minimum", "energy_eV": -1.55, "lengths_Å": {"F129–H130": 1.48, "Zn113–F129": 1.9, "O122–H130": 1.03}, "stiff_vibrations_per_cm": [2700], "bonded_neighbours_Å": {"Zn113": "O121 1.88, O107 2.03, O105 2.04, F129 1.90", "O122": "H130 1.03, Zn114 1.91, Zn100 2.03, Zn98 2.03", "F129": "Zn113 1.90", "H130": "O122 1.03"}, "bader_charges_e": {"Zn113": 1.31, "O122": -1.32, "F129": -0.76, "H130": 0.7, "sum over the atoms from the gas": -0.06}, "gap_eV": {"r²SCAN+rVV10": 1.25, "HSE06-D3(BJ)": 2.53}, "dipole_e_Å": -0.2}]}, "structures": {"about": "Positions in Å of the reacting groups and the atoms that hold them, with the vacuum along +z. The minima and saddles are r²SCAN+rVV10's. The slab is periodic in its plane, so two bonded atoms may be printed a cell apart.", "the path's start": "Zn98 0.03 0.00 14.56; Zn100 3.21 0.00 14.56; O105 0.03 1.96 14.39; O107 3.21 1.96 14.39; Zn113 1.62 2.79 15.08; Zn114 1.62 -2.40 15.05; O121 1.62 4.61 15.36; O122 1.62 -0.59 15.50; F129 1.57 1.02 18.23; H130 1.59 0.29 17.65", "the path's end": "Zn98 -0.09 0.04 14.42; Zn100 3.31 0.04 14.42; O105 0.02 1.97 14.36; O107 3.21 1.97 14.36; Zn113 1.62 2.63 15.43; Zn114 1.62 -2.53 15.02; O121 1.62 4.51 15.33; O122 1.61 -0.64 15.30; F129 1.62 1.30 16.78; H130 1.61 -0.02 16.11"}, "run_times": ["search for the step's paths with the learned potential PET-MAD and D3(BJ) (130 atoms): 1,330 s on 16 vCPUs (AMD EPYC).", "starts for a second search with the learned potential PET-MAD and D3(BJ) (130 atoms): 251 s on 8 vCPUs (AMD EPYC).", "searches for saddles and their ends with a learned potential, and not DFT (130 atoms): 8 s on one shared H100.", "r²SCAN+rVV10 relaxation in VASP, with the learned potential PET-MAD choosing the steps, 3 runs (128 to 130 atoms): 632 to 1,138 s each on 32 vCPUs (AMD EPYC, Intel Xeon).", "r²SCAN+rVV10 single point in VASP, after a rough start in RPBE, 5 runs (128 to 130 atoms): 534 to 1,082 s each on 32 vCPUs (AMD EPYC, Intel Xeon).", "r²SCAN+rVV10 relaxation of a molecule in VASP, with the learned potential PET-MAD choosing the steps (2 atoms): 112 s on 8 vCPUs (AMD EPYC).", "r²SCAN+rVV10 single point of a molecule in VASP, after a rough start in RPBE (2 atoms): 94 s on 8 vCPUs (AMD EPYC).", "r²SCAN+rVV10 search for saddles and their ends in VASP, with the learned potential PET-MAD choosing the steps (130 atoms): 3,251 s on 32 vCPUs (AMD EPYC).", "search for the lowest product with the learned potential PET-MAD and D3(BJ) (130 atoms): 231 s on 16 vCPUs (AMD EPYC).", "rev-vdW-DF2 single point of a molecule in VASP, after a rough start in RPBE (2 atoms): 34 s on 8 vCPUs (AMD EPYC).", "RPBE single point of a molecule in VASP, after a rough start in RPBE (2 atoms): 20 s on 8 vCPUs (AMD EPYC).", "HSE06-D3(BJ) single point of a molecule in VASP, after a rough start in RPBE (2 atoms): 30 s on 8 vCPUs (AMD EPYC).", "rev-vdW-DF2 single point in VASP, after a rough start in RPBE, 2 runs (128 to 130 atoms): 597 to 2,717 s each on 16 vCPUs (AMD EPYC, Intel Xeon).", "RPBE single point in VASP, after a rough start in RPBE, 2 runs (128 to 130 atoms): 590 to 2,104 s each on 16 vCPUs (AMD EPYC, Intel Xeon).", "HSE06-D3(BJ) single point in VASP, after a rough start in RPBE, 2 runs (128 to 130 atoms): 1,227 to 1,601 s each on 32 vCPUs (AMD EPYC, Intel Xeon).", "r²SCAN+rVV10 force constants by finite differences in VASP, 2 runs (128 to 130 atoms): 9,617 to 9,687 s each on 32 vCPUs (AMD EPYC).", "r²SCAN+rVV10 force constants by finite differences in VASP (2 atoms): 263 s on 8 vCPUs (AMD EPYC)."]}